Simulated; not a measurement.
{"formula": "La2Ni2Ge", "space_group": "Immm", "property": "relaxed structure and formation energy", "method": {"name": "r²SCAN", "program": "dft", "known_error": "On alloys and other crystals with few anions or none in our tests, it missed measured formation enthalpies by 0.05 eV per atom and volumes by 1.5% on average. Its competing phases and elements may have used any of our builds. Put on one zero, their energies agreed within 0.13 meV per atom in nine of ten, but about one magnetic run in fifty ended in another state."}, "notes": ["A learned potential took the relaxation's first steps, and DFT finished it. No distortion of lower symmetry was looked for, except any that an order of spins or orbitals brings, so the crystal may be unstable against one.", "The hull is built from a list of measured and predicted phases of these elements, in the same method. Most of those were relaxed by a learned potential and then loosely by DFT, which in a few left the potential's cell as it was.", "In our tests the cohesive energies of 22 transition metals missed by 0.4 eV per atom on average, and a compound carries its elements' errors in proportion.", "The states at the Fermi level are averaged over about 0.1 eV.", "The formation energy is relative to double hcp La, ferromagnetic fcc Ni and diamond Ge.", "Our list of phases has no other structure of this formula, so none was compared."], "values": {"formation_energy_eV_per_atom": -0.541, "energy_above_hull_meV_per_atom": 54, "cohesive_energy_eV_per_atom": 4.75, "band_gap_eV": 0.0, "states_at_fermi_level_per_eV_per_atom": 0.35, "unenhanced_sommerfeld_coefficient_mJ_per_K2_per_mol_of_atoms": 0.83, "density_g_per_cm3": 7.69, "volume_Å3_per_atom": 20.2, "magnetic_order": "none", "dimensions_of_bonding": 3, "is_polar": false, "nearest_neighbours_Å": {"Ni–Ge": 2.59, "La–Ni": 2.92}, "neighbours": {"La": "6 Ni (2 at 2.92 and 4 at 3.07 Å), 4 Ge (2 at 3.21 and 2 at 3.36 Å) and 5 La (1 at 3.46 and 4 at 3.57 Å)", "Ni": "2 Ge at 2.59 Å, 2 Ni at 2.59 and 2.81 Å and 6 La (2 at 2.92 and 4 at 3.07 Å)", "Ge": "4 Ni at 2.59 Å and 8 La (4 at 3.21 and 4 at 3.36 Å) [icosahedron]"}, "lowest_mixture_of_other_formulas": [{"formula": "La4Ge3", "space_group": "I-43d", "share_of_atoms": 0.467, "formation_energy_eV_per_atom": -0.974, "structure_is_by_analogy": true}, {"formula": "La2Ni7", "space_group": "P6_3/mmc", "share_of_atoms": 0.353, "formation_energy_eV_per_atom": -0.257, "structure_is_from": "the Materials Project"}, {"formula": "La7Ni16", "space_group": "I-42m", "share_of_atoms": 0.18, "formation_energy_eV_per_atom": -0.278, "structure_is_from": "the Materials Project"}], "energy_above_that_mixture_meV_per_atom": 54}, "structure": {"cell": {"a": 4.352, "b": 5.407, "c": 8.584}, "sites": [["La", "4i", 0, 0, 0.2986], ["Ni", "4g", 0, 0.2602, 0], ["Ge", "2b", 0, 0.5, 0.5]], "relaxed_in": "r²SCAN", "before_relaxation": {"source": "a calculated one from the Alexandria database", "space_group": "Immm", "cell": {"a": 4.383, "b": 5.464, "c": 8.549}, "sites": [["La", "4i", 0, 0, 0.296], ["Ni", "4g", 0, 0.2641, 0], ["Ge", "2b", 0, 0.5, 0.5]]}}, "notes_on_the_results": {"notes": ["The relaxed crystal is itself among the listed phases, one from Alexandria.", "No lower state came from starting with parallel spins."]}, "run_times": {"relaxation_and_ground_state": ["The learned potential PET-OMat, first guess at the structure, which DFT may not use (5 atoms): 7 s on 4 vCPUs (AMD EPYC).", "r²SCAN single point, 5 runs (5 atoms): from 8 s (120 k-points, spin-polarised) to 16 s (864 k-points) on 4 vCPUs (AMD EPYC), summing to 57 s.", "r²SCAN relaxation (5 atoms, 432 k-points, 6 steps): 20 s on 4 vCPUs (AMD EPYC).", "r²SCAN single point with band energies (5 atoms, 480 k-points, bands at 313 k-points): 15 s on 4 vCPUs (AMD EPYC).", "Together these used 6.6 vCPU-minutes."]}}